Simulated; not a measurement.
{"material": "YS on InGaP₂(110)", "family": "metallic compounds on III–V and II–VI semiconductors", "design": {"semiconductor": "InGaP2", "face": "(110)", "contact": "YS"}, "name": "YS on InGaP₂(110)", "semiconductor": "InGaP2", "semiconductor_face": "(110)", "contact": "YS", "contact_structure": "relaxed from COD 1539528", "contact_space_group": "Fm-3m", "spin": "none, so any magnetic order is left out", "terminating_element": null, "segregated_element": null, "method": "Periodic cells of alternating semiconductor and contact, each with two interfaces and its own orientation of the contact, which takes the strain. The learned potential PET-MAD chose each cell's endings and arrangement. Our DFT code then relaxed all but the semiconductor's middle in r²SCAN (PAW, 480 eV). A barrier joins r²SCAN's Fermi level to the bulk's HSE06 band edges through the electrostatic potential in that middle, with spin–orbit coupling in the valence edge. It and the interface energy are means of the cell's two interfaces. The interface energy is against the bulk semiconductor and the strained contact, whose strain energy is the learned potential's, at the chemical potentials given, which are in the middle of any range that is left free, and against the pure element for any added atoms. That with no reservoir has each cell at the potentials that favour it least, of those that the two crystals allow with the difference between the two mixed elements held as given. A relaxation has settled once its forces are under 0.12 eV/Å and the next step promises under 0.03 eV, or once they are under 0.35 eV/Å and two steps have gained under 0.03 eV.", "check_against_measurements": {"summary": "This method failed its comparison with measurements on such contacts. Against 47 published barriers of cleanly laid contacts on III–V crystals, nearly all pure metals and two on an antimony-covered face, it was 0.30 eV off (root mean square), and 0.19 eV too low on average. The difference between two contacts on one crystal was 0.22 eV off, which is worse than the 0.17 eV of predicting none, though the difference between two semiconductors under one metal did beat that. These compounds, the ordered alloys and interface energies are unchecked. So these values are this method's, and aren't known to be a real contact's.", "properties": {}}, "notes": ["every interface is clean and at 0 K; the search lets the outer 3 to 4 Å of each crystal mix, which for a reactive metal can take up most or all of the contact, as that may be only 11 Å thick", "the search is short and can miss the lowest arrangement, and the barriers have no image lowering or band bending", "the k-mesh is shifted to leave out the zone's centre, so states at a band's very edge aren't sampled; a negative barrier means that the Fermi level lies in the band, and its size is rough", "VASP supplied the band edges' small steps from the k-mesh to the true extrema, and the spin–orbit shift", "the two mixed elements' chemical potentials differ as the energies of formation of InP and GaP do, or as nearly as the contact allows", "InGaP₂ is an ordered crystal, which stands for the alloy with equal parts"], "caution": "Some of these results are doubtful; see the notes after them.", "electron_barrier_eV": 0.65, "hole_barrier_eV": 1.09, "hse06_band_gap_eV": 1.73, "interface_energy_J_per_m2": 0.3, "interface_energy_with_no_reservoir_J_per_m2": 0.67, "values_are": "means over the cells", "cells_without_a_result": 0, "barrier_standard_error_eV": 0.18, "barrier_standard_error_is": "from these cells' scatter", "chemical_potentials_against_the_elements_eV": {"In": -0.35, "Ga": -0.64, "P": -0.35, "Y": -2.28, "S": -2.28}, "cells": [{"contact_face": "(110)", "contact_strains_percent": [3.4, 2.4], "area_angstrom2": 45.7, "formula": "Ga12In12P26S14Y15", "electron_barrier_eV": 0.43, "hole_barrier_eV": 1.3, "interface_energy_J_per_m2": 0.17, "k_mesh": [4, 4, 1], "largest_force_eV_per_angstrom": 0.049, "relaxation_settled": true, "thickest_mixed_layer_angstrom": 1.4, "contact_atoms": 29, "contact_atoms_over_3.6_angstrom_from_the_semiconductors": 19, "structure_from_the_learned_potential": {"lattice_angstrom": [[4.002, 5.714, 0.0], [-4.002, 5.714, 0.0], [-0.015, 5.518, 40.005]], "species": ["Y", "Y", "S", "S", "S", "S", "Y", "Y", "P", "P", "In", "P", "P", "Ga", "Ga", "In", "In", "P", "P", "Ga", "P", "Ga", "P", "P", "In", "P", "In", "Ga", "P", "Ga", "P", "P", "In", "P", "In", "Ga", "P", "Ga", "P", "P", "In", "P", "In", "Ga", "P", "Ga", "P", "P", "P", "In", "In", "Ga", "Ga", "P", "P", "P", "P", "Y", "Y", "In", "Y", "S", "S", "S", "S", "Y", "Y", "Y", "Y", "S", "S", "Y", "Y", "S", "S", "Y", "Y", "S", "S"], "cartesian_positions_angstrom": [[-0.036, 7.677, -16.235], [0.052, 1.963, -16.234], [0.055, 10.539, -16.174], [-0.038, 4.825, -16.173], [2.009, 7.865, -14.52], [-1.992, 7.481, -14.328], [-1.992, 4.79, -13.964], [2.007, 6.221, -12.474], [0.043, 10.192, -12.036], [-0.028, 4.474, -12.035], [-1.992, 8.643, -11.949], [-1.993, 6.985, -10.052], [2.006, 7.083, -10.012], [-0.014, 11.401, -9.954], [0.024, 5.682, -9.954], [-1.996, 8.55, -8.02], [2.005, 8.589, -7.984], [-0.001, 10.106, -7.988], [0.01, 4.391, -7.988], [4.002, 5.714, -6.003], [-2.001, 7.021, -6.003], [0.0, 5.714, -6.003], [2.001, 7.021, -6.003], [0.0, 10.119, -4.002], [2.001, 2.857, -4.002], [0.0, 4.406, -4.002], [-2.001, 2.857, -4.002], [4.002, 5.714, -2.001], [-2.001, 7.021, -2.001], [0.0, 5.714, -2.001], [2.001, 7.021, -2.001], [0.0, 10.119, 0.0], [2.001, 2.857, 0.0], [0.0, 4.406, 0.0], [-2.001, 2.857, 0.0], [4.002, 5.714, 2.001], [-2.001, 7.021, 2.001], [0.0, 5.714, 2.001], [2.001, 7.021, 2.001], [0.0, 10.119, 4.002], [2.001, 2.857, 4.002], [0.0, 4.406, 4.002], [-2.001, 2.857, 4.002], [4.002, 5.714, 6.003], [-2.001, 7.021, 6.003], [0.0, 5.714, 6.003], [2.001, 7.021, 6.003], [0.006, 10.055, 7.954], [-0.014, 4.342, 7.956], [-2.006, 8.52, 8.04], [1.996, 8.49, 8.061], [-0.033, 5.58, 9.898], [0.024, 11.292, 9.897], [-2.006, 7.084, 10.134], [1.995, 7.027, 10.145], [0.105, 10.295, 12.05], [-0.123, 4.582, 12.053], [-0.008, 7.478, 12.216], [-0.014, 1.764, 12.214], [1.994, 4.648, 13.629], [-2.008, 4.645, 14.086], [-2.011, 7.392, 14.168], [1.992, 7.604, 14.17], [0.058, 10.349, 16.158], [-0.072, 4.637, 16.16], [-0.006, 7.492, 16.127], [-0.009, 1.774, 16.127], [1.997, 4.636, 18.039], [-2.008, 4.625, 18.119], [1.993, 7.478, 18.0], [-2.008, 7.501, 18.007], [-0.014, 1.772, 19.929], [0.001, 7.486, 19.929], [0.002, 4.63, 19.975], [-0.016, 10.343, 19.976], [1.994, 4.635, 21.843], [-2.007, 4.626, 21.885], [1.993, 7.498, 21.87], [-2.009, 7.477, 21.885]]}, "structure_relaxed_in_r2scan": {"lattice_angstrom": [[4.002, 5.714, 0.0], [-4.002, 5.714, 0.0], [-0.013, 5.51, 39.969]], "species": ["Y", "Y", "S", "S", "S", "S", "Y", "Y", "P", "P", "In", "P", "P", "Ga", "Ga", "In", "In", "P", "P", "Ga", "P", "Ga", "P", "P", "In", "P", "In", "Ga", "P", "Ga", "P", "P", "In", "P", "In", "Ga", "P", "Ga", "P", "P", "In", "P", "In", "Ga", "P", "Ga", "P", "P", "P", "In", "In", "Ga", "Ga", "P", "P", "P", "P", "Y", "Y", "In", "Y", "S", "S", "S", "S", "Y", "Y", "Y", "Y", "S", "S", "Y", "Y", "S", "S", "Y", "Y", "S", "S"], "cartesian_positions_angstrom": [[-0.046, 7.691, -16.228], [0.059, 1.978, -16.228], [0.047, 10.55, -16.155], [-0.035, 4.836, -16.154], [2.007, 7.858, -14.514], [-1.995, 7.514, -14.301], [-1.996, 4.796, -14.002], [2.004, 6.218, -12.482], [0.042, 10.194, -12.026], [-0.034, 4.48, -12.025], [-1.997, 8.642, -11.953], [-1.998, 6.992, -10.036], [2.004, 7.07, -10.016], [-0.012, 11.391, -9.962], [0.018, 5.677, -9.962], [-1.999, 8.552, -8.025], [2.002, 8.576, -8.0], [0.001, 10.107, -7.979], [0.002, 4.393, -7.979], [4.002, 5.714, -6.003], [-2.001, 7.021, -6.003], [0.0, 5.714, -6.003], [2.001, 7.021, -6.003], [0.0, 10.119, -4.002], [2.001, 2.857, -4.002], [0.0, 4.406, -4.002], [-2.001, 2.857, -4.002], [4.002, 5.714, -2.001], [-2.001, 7.021, -2.001], [0.0, 5.714, -2.001], [2.001, 7.021, -2.001], [0.0, 10.119, 0.0], [2.001, 2.857, 0.0], [0.0, 4.406, 0.0], [-2.001, 2.857, 0.0], [4.002, 5.714, 2.001], [-2.001, 7.021, 2.001], [0.0, 5.714, 2.001], [2.001, 7.021, 2.001], [0.0, 10.119, 4.002], [2.001, 2.857, 4.002], [0.0, 4.406, 4.002], [-2.001, 2.857, 4.002], [4.002, 5.714, 6.003], [-2.001, 7.021, 6.003], [0.0, 5.714, 6.003], [2.001, 7.021, 6.003], [0.014, 10.063, 7.939], [-0.018, 4.349, 7.939], [-2.003, 8.53, 8.054], [1.999, 8.484, 8.087], [-0.044, 5.599, 9.892], [0.036, 11.313, 9.892], [-2.005, 7.089, 10.12], [1.997, 6.989, 10.141], [0.128, 10.312, 12.048], [-0.139, 4.599, 12.048], [0.002, 7.51, 12.196], [-0.013, 1.797, 12.196], [1.996, 4.648, 13.614], [-2.006, 4.654, 14.085], [-2.007, 7.426, 14.192], [1.995, 7.584, 14.163], [0.045, 10.338, 16.13], [-0.057, 4.625, 16.131], [0.015, 7.484, 16.088], [-0.027, 1.769, 16.088], [1.996, 4.653, 18.02], [-2.008, 4.614, 18.103], [1.994, 7.487, 17.998], [-2.008, 7.496, 18.03], [-0.063, 1.78, 19.965], [0.049, 7.494, 19.965], [-0.0, 4.638, 19.951], [-0.013, 10.351, 19.951], [1.994, 4.667, 21.831], [-2.008, 4.622, 21.867], [1.994, 7.501, 21.868], [-2.008, 7.503, 21.844]]}}, {"contact_face": "(100)", "contact_strains_percent": [2.4, -2.5], "area_angstrom2": 91.5, "formula": "Ga28In28P56S30Y28", "electron_barrier_eV": 0.29, "hole_barrier_eV": 1.45, "interface_energy_J_per_m2": 0.38, "k_mesh": [4, 2, 1], "largest_force_eV_per_angstrom": 0.048, "relaxation_settled": true, "thickest_mixed_layer_angstrom": 0.0, "contact_atoms": 58, "contact_atoms_over_3.6_angstrom_from_the_semiconductors": 42, "structure_from_the_learned_potential": {"lattice_angstrom": [[8.004, 0.0, 0.0], [0.0, 11.427, 0.0], [-1.923, 4.361, 42.987]], "species": ["S", "Y", "Y", "Y", "S", "Y", "S", "S", "S", "Y", "Y", "S", "S", "S", "S", "S", "Y", "Y", "Y", "S", "S", "Y", "Y", "In", "P", "P", "P", "P", "In", "In", "In", "P", "P", "P", "P", "Ga", "Ga", "Ga", "Ga", "In", "In", "In", "In", "P", "P", "P", "P", "Ga", "P", "Ga", "P", "Ga", "P", "Ga", "P", "P", "In", "P", "In", "P", "In", "P", "In", "Ga", "P", "Ga", "P", "Ga", "P", "Ga", "P", "P", "In", "P", "In", "P", "In", "P", "In", "Ga", "P", "Ga", "P", "Ga", "P", "Ga", "P", "P", "In", "P", "In", "P", "In", "P", "In", "Ga", "P", "Ga", "P", "Ga", "P", "Ga", "P", "P", "P", "P", "P", "In", "In", "In", "In", "Ga", "Ga", "Ga", "Ga", "P", "P", "P", "P", "P", "P", "In", "In", "P", "P", "In", "In", "Ga", "Ga", "Ga", "Ga", "P", "P", "P", "P", "Y", "Y", "Y", "Y", "S", "S", "Y", "S", "S", "S", "S", "Y", "Y", "S", "Y", "Y", "S", "S", "S", "S", "Y", "Y", "S", "Y", "Y", "Y", "Y", "Y", "Y", "S", "S", "S", "S", "S", "S"], "cartesian_positions_angstrom": [[7.914, 7.671, -17.734], [1.898, 9.585, -17.811], [1.903, 5.759, -17.818], [5.923, 9.574, -17.74], [3.914, 3.85, -17.629], [5.915, 5.766, -17.788], [3.899, 7.677, -17.674], [7.909, 3.866, -17.609], [3.923, 11.498, -17.549], [1.911, 1.954, -17.639], [5.917, 1.959, -17.639], [7.906, 11.485, -17.526], [1.986, 9.656, -15.152], [1.962, 5.714, -15.099], [5.857, 9.529, -15.011], [5.84, 5.78, -15.039], [3.922, 3.884, -14.839], [7.902, 4.04, -14.823], [3.826, 7.657, -14.84], [5.98, 1.939, -14.714], [1.863, 1.937, -14.711], [3.936, 11.438, -14.692], [7.917, 11.272, -14.683], [2.153, 8.295, -12.286], [3.944, 10.305, -12.068], [0.242, 10.158, -12.069], [3.965, 4.496, -12.071], [7.975, 4.492, -12.052], [6.059, 9.025, -11.776], [1.965, 3.047, -11.69], [5.966, 3.057, -11.657], [5.988, 7.07, -10.129], [1.992, 7.072, -10.012], [6.048, 1.232, -9.996], [2.019, 1.286, -9.963], [0.07, 11.347, -10.021], [8.014, 5.787, -9.979], [3.96, 5.778, -9.972], [4.007, 11.399, -9.983], [6.003, 8.554, -8.008], [2.001, 8.579, -7.988], [6.022, 2.849, -7.984], [2.005, 2.896, -7.96], [4.03, 4.415, -8.022], [7.995, 4.429, -8.022], [8.002, 10.114, -7.999], [4.008, 10.117, -7.996], [8.004, 0.0, -6.003], [6.003, 7.021, -6.003], [8.004, 5.714, -6.003], [6.003, 1.308, -6.003], [4.002, 0.0, -6.003], [2.001, 7.021, -6.003], [4.002, 5.714, -6.003], [2.001, 1.308, -6.003], [8.004, 10.119, -4.002], [6.003, 8.57, -4.002], [8.004, 4.406, -4.002], [6.003, 2.857, -4.002], [4.002, 10.119, -4.002], [2.001, 8.57, -4.002], [4.002, 4.406, -4.002], [2.001, 2.857, -4.002], [8.004, 0.0, -2.001], [6.003, 7.021, -2.001], [8.004, 5.714, -2.001], [6.003, 1.308, -2.001], [4.002, 0.0, -2.001], [2.001, 7.021, -2.001], [4.002, 5.714, -2.001], [2.001, 1.308, -2.001], [8.004, 10.119, 0.0], [6.003, 8.57, 0.0], [8.004, 4.406, 0.0], [6.003, 2.857, 0.0], [4.002, 10.119, 0.0], [2.001, 8.57, 0.0], [4.002, 4.406, 0.0], [2.001, 2.857, 0.0], [8.004, 0.0, 2.001], [6.003, 7.021, 2.001], [8.004, 5.714, 2.001], [6.003, 1.308, 2.001], [4.002, 0.0, 2.001], [2.001, 7.021, 2.001], [4.002, 5.714, 2.001], [2.001, 1.308, 2.001], [8.004, 10.119, 4.002], [6.003, 8.57, 4.002], [8.004, 4.406, 4.002], [6.003, 2.857, 4.002], [4.002, 10.119, 4.002], [2.001, 8.57, 4.002], [4.002, 4.406, 4.002], [2.001, 2.857, 4.002], [8.004, 0.0, 6.003], [6.003, 7.021, 6.003], [8.004, 5.714, 6.003], [6.003, 1.308, 6.003], [4.002, 0.0, 6.003], [2.001, 7.021, 6.003], [4.002, 5.714, 6.003], [2.001, 1.308, 6.003], [-0.001, 4.398, 7.986], [3.996, 4.398, 7.986], [-0.003, 10.1, 7.99], [3.996, 10.1, 7.989], [5.998, 8.566, 8.011], [1.996, 8.563, 8.013], [6.0, 2.84, 8.013], [1.998, 2.833, 8.016], [3.989, 5.753, 9.93], [-0.007, 5.752, 9.93], [7.992, 11.359, 9.99], [4.0, 11.359, 9.989], [5.996, 1.24, 10.012], [1.994, 1.236, 10.029], [5.994, 7.057, 10.049], [1.992, 7.07, 10.065], [4.006, 4.428, 11.86], [7.975, 4.428, 11.86], [1.988, 2.953, 11.891], [5.99, 2.891, 11.929], [7.98, 10.065, 12.07], [4.005, 10.063, 12.069], [5.993, 8.423, 12.209], [1.99, 8.447, 12.23], [7.926, 0.418, 13.59], [4.042, 0.418, 13.587], [7.972, 5.374, 14.046], [4.009, 5.374, 14.046], [1.984, 1.507, 14.14], [5.984, 1.601, 14.205], [1.989, 6.858, 14.252], [5.99, 6.874, 14.25], [5.982, 4.229, 16.065], [1.982, 4.433, 16.092], [5.984, 8.144, 16.758], [1.981, 8.078, 16.799], [3.899, 10.03, 16.848], [0.065, 10.032, 16.841], [1.986, 0.69, 16.838], [0.09, 2.622, 17.032], [3.872, 2.627, 17.048], [7.955, 6.225, 17.21], [4.013, 6.227, 17.21], [7.967, 10.137, 19.67], [4.002, 10.135, 19.681], [5.984, 8.226, 19.663], [7.973, 2.53, 19.712], [3.994, 2.53, 19.734], [1.982, 0.608, 19.642], [1.981, 8.224, 19.699], [5.981, 0.617, 19.661], [5.982, 4.418, 19.804], [3.985, 6.313, 19.915], [7.984, 6.312, 19.916], [1.982, 4.425, 19.845], [1.987, 8.224, 22.551], [1.988, 4.441, 22.638], [1.986, 0.591, 22.474], [5.99, 8.228, 22.539], [5.99, 4.434, 22.627], [5.988, 0.59, 22.468], [7.989, 10.13, 22.426], [7.989, 6.328, 22.63], [7.989, 2.514, 22.46], [3.986, 10.13, 22.445], [3.988, 6.328, 22.631], [3.986, 2.513, 22.504]]}, "structure_relaxed_in_r2scan": {"lattice_angstrom": [[8.004, 0.0, 0.0], [0.0, 11.427, 0.0], [-1.929, 4.334, 42.932]], "species": ["S", "Y", "Y", "Y", "S", "Y", "S", "S", "S", "Y", "Y", "S", "S", "S", "S", "S", "Y", "Y", "Y", "S", "S", "Y", "Y", "In", "P", "P", "P", "P", "In", "In", "In", "P", "P", "P", "P", "Ga", "Ga", "Ga", "Ga", "In", "In", "In", "In", "P", "P", "P", "P", "Ga", "P", "Ga", "P", "Ga", "P", "Ga", "P", "P", "In", "P", "In", "P", "In", "P", "In", "Ga", "P", "Ga", "P", "Ga", "P", "Ga", "P", "P", "In", "P", "In", "P", "In", "P", "In", "Ga", "P", "Ga", "P", "Ga", "P", "Ga", "P", "P", "In", "P", "In", "P", "In", "P", "In", "Ga", "P", "Ga", "P", "Ga", "P", "Ga", "P", "P", "P", "P", "P", "In", "In", "In", "In", "Ga", "Ga", "Ga", "Ga", "P", "P", "P", "P", "P", "P", "In", "In", "P", "P", "In", "In", "Ga", "Ga", "Ga", "Ga", "P", "P", "P", "P", "Y", "Y", "Y", "Y", "S", "S", "Y", "S", "S", "S", "S", "Y", "Y", "S", "Y", "Y", "S", "S", "S", "S", "Y", "Y", "S", "Y", "Y", "Y", "Y", "Y", "Y", "S", "S", "S", "S", "S", "S"], "cartesian_positions_angstrom": [[7.919, 7.681, -17.71], [1.898, 9.6, -17.706], [1.898, 5.765, -17.765], [5.942, 9.591, -17.64], [3.914, 3.862, -17.614], [5.931, 5.764, -17.737], [3.912, 7.678, -17.676], [7.918, 3.857, -17.59], [3.923, 11.482, -17.519], [1.925, 1.944, -17.566], [5.907, 1.951, -17.581], [7.918, 11.497, -17.49], [1.974, 9.629, -15.084], [1.947, 5.731, -15.074], [5.859, 9.512, -14.931], [5.845, 5.794, -15.017], [3.924, 3.889, -14.86], [7.894, 4.038, -14.819], [3.823, 7.647, -14.846], [5.971, 1.951, -14.667], [1.865, 1.957, -14.642], [3.93, 11.451, -14.697], [7.92, 11.314, -14.699], [2.197, 8.351, -12.288], [3.941, 10.391, -12.052], [0.225, 10.168, -12.077], [3.963, 4.472, -12.068], [7.968, 4.47, -12.044], [6.026, 9.002, -11.893], [1.966, 3.023, -11.701], [5.96, 3.029, -11.669], [5.971, 7.069, -10.151], [1.982, 7.059, -10.036], [6.047, 1.231, -9.971], [2.0, 1.277, -9.95], [0.056, 11.328, -10.041], [7.995, 5.784, -10.006], [3.956, 5.76, -9.997], [4.002, 11.418, -9.98], [5.997, 8.54, -8.042], [1.996, 8.559, -8.016], [6.023, 2.854, -7.996], [1.993, 2.898, -7.979], [4.023, 4.413, -8.016], [7.989, 4.44, -8.017], [7.998, 10.101, -7.995], [4.001, 10.108, -7.99], [8.004, 0.0, -6.003], [6.003, 7.021, -6.003], [8.004, 5.714, -6.003], [6.003, 1.308, -6.003], [4.002, 0.0, -6.003], [2.001, 7.021, -6.003], [4.002, 5.714, -6.003], [2.001, 1.308, -6.003], [8.004, 10.119, -4.002], [6.003, 8.57, -4.002], [8.004, 4.406, -4.002], [6.003, 2.857, -4.002], [4.002, 10.119, -4.002], [2.001, 8.57, -4.002], [4.002, 4.406, -4.002], [2.001, 2.857, -4.002], [8.004, 0.0, -2.001], [6.003, 7.021, -2.001], [8.004, 5.714, -2.001], [6.003, 1.308, -2.001], [4.002, 0.0, -2.001], [2.001, 7.021, -2.001], [4.002, 5.714, -2.001], [2.001, 1.308, -2.001], [8.004, 10.119, 0.0], [6.003, 8.57, 0.0], [8.004, 4.406, 0.0], [6.003, 2.857, 0.0], [4.002, 10.119, 0.0], [2.001, 8.57, 0.0], [4.002, 4.406, 0.0], [2.001, 2.857, 0.0], [8.004, 0.0, 2.001], [6.003, 7.021, 2.001], [8.004, 5.714, 2.001], [6.003, 1.308, 2.001], [4.002, 0.0, 2.001], [2.001, 7.021, 2.001], [4.002, 5.714, 2.001], [2.001, 1.308, 2.001], [8.004, 10.119, 4.002], [6.003, 8.57, 4.002], [8.004, 4.406, 4.002], [6.003, 2.857, 4.002], [4.002, 10.119, 4.002], [2.001, 8.57, 4.002], [4.002, 4.406, 4.002], [2.001, 2.857, 4.002], [8.004, 0.0, 6.003], [6.003, 7.021, 6.003], [8.004, 5.714, 6.003], [6.003, 1.308, 6.003], [4.002, 0.0, 6.003], [2.001, 7.021, 6.003], [4.002, 5.714, 6.003], [2.001, 1.308, 6.003], [-0.002, 4.408, 7.984], [3.996, 4.408, 7.984], [-0.002, 10.1, 7.994], [3.995, 10.1, 7.993], [5.999, 8.559, 8.03], [1.997, 8.554, 8.033], [5.999, 2.848, 8.022], [1.997, 2.841, 8.026], [3.994, 5.75, 9.951], [-0.007, 5.75, 9.951], [7.994, 11.365, 10.006], [3.997, 11.365, 10.006], [5.996, 1.25, 10.014], [1.994, 1.252, 10.035], [5.996, 7.068, 10.078], [1.994, 7.073, 10.091], [4.011, 4.421, 11.873], [7.974, 4.422, 11.873], [1.99, 2.939, 11.926], [5.992, 2.871, 11.958], [7.983, 10.093, 12.088], [4.002, 10.093, 12.088], [5.992, 8.46, 12.246], [1.99, 8.48, 12.26], [7.939, 0.438, 13.637], [4.042, 0.436, 13.638], [7.967, 5.433, 14.03], [4.01, 5.433, 14.029], [1.989, 1.537, 14.16], [5.99, 1.627, 14.234], [1.987, 6.857, 14.249], [5.988, 6.895, 14.267], [5.986, 4.246, 16.084], [1.986, 4.409, 16.084], [5.986, 8.161, 16.816], [1.983, 8.066, 16.802], [3.901, 10.013, 16.817], [0.067, 10.011, 16.815], [1.985, 0.649, 16.873], [0.086, 2.628, 17.022], [3.882, 2.63, 17.036], [7.958, 6.192, 17.172], [4.013, 6.194, 17.173], [7.975, 10.143, 19.634], [3.992, 10.138, 19.639], [5.984, 8.222, 19.66], [7.969, 2.512, 19.673], [3.996, 2.509, 19.69], [1.983, 0.612, 19.625], [1.98, 8.219, 19.676], [5.981, 0.616, 19.667], [5.982, 4.415, 19.83], [3.98, 6.312, 19.856], [7.985, 6.317, 19.854], [1.982, 4.413, 19.852], [1.99, 8.214, 22.531], [1.991, 4.455, 22.649], [1.974, 0.556, 22.42], [5.98, 8.242, 22.515], [5.977, 4.421, 22.666], [5.992, 0.55, 22.454], [7.988, 10.104, 22.414], [7.982, 6.318, 22.596], [7.986, 2.51, 22.461], [3.983, 10.121, 22.428], [3.991, 6.318, 22.592], [3.982, 2.497, 22.504]]}}, {"contact_face": "(100)", "contact_strains_percent": [3.4, -3.4], "area_angstrom2": 91.5, "formula": "Ga24In25P55S30Y30", "electron_barrier_eV": 1.05, "hole_barrier_eV": 0.68, "interface_energy_J_per_m2": 0.23, "k_mesh": [6, 2, 1], "largest_force_eV_per_angstrom": 0.091, "relaxation_settled": true, "thickest_mixed_layer_angstrom": 0.0, "contact_atoms": 60, "contact_atoms_over_3.6_angstrom_from_the_semiconductors": 41, "structure_from_the_learned_potential": {"lattice_angstrom": [[0.0, 5.714, 0.0], [-16.008, 0.0, 0.0], [-4.019, -2.717, 42.13]], "species": ["S", "S", "S", "Y", "S", "S", "Y", "S", "Y", "Y", "Y", "Y", "S", "S", "S", "Y", "Y", "S", "S", "S", "Y", "Y", "Y", "Y", "P", "P", "P", "P", "P", "P", "In", "In", "In", "P", "In", "P", "P", "P", "Ga", "P", "Ga", "Ga", "P", "Ga", "In", "In", "In", "In", "P", "P", "P", "P", "Ga", "P", "Ga", "P", "Ga", "P", "Ga", "P", "P", "In", "P", "In", "P", "In", "P", "In", "Ga", "P", "Ga", "P", "Ga", "P", "Ga", "P", "P", "In", "P", "In", "P", "In", "P", "In", "Ga", "P", "Ga", "P", "Ga", "P", "Ga", "P", "P", "In", "P", "In", "P", "In", "P", "In", "Ga", "P", "Ga", "P", "Ga", "P", "Ga", "P", "P", "P", "P", "P", "In", "In", "In", "In", "Ga", "Ga", "Ga", "Ga", "P", "P", "P", "P", "In", "P", "P", "P", "Y", "Y", "Y", "Y", "S", "S", "Y", "Y", "S", "S", "S", "S", "Y", "Y", "S", "Y", "Y", "S", "Y", "S", "S", "Y", "S", "S", "Y", "Y", "Y", "Y", "Y", "Y", "S", "S", "S", "S", "S", "S"], "cartesian_positions_angstrom": [[-11.051, 4.777, -19.4], [-0.35, 4.805, -19.512], [-5.69, 4.759, -19.265], [-0.351, 1.945, -19.582], [-13.694, 1.995, -19.47], [-3.015, 1.971, -19.348], [-11.028, 1.912, -19.39], [-8.351, 1.886, -19.219], [-13.709, 4.859, -19.454], [-3.01, 4.831, -19.357], [-5.674, 1.894, -19.214], [-8.38, 4.743, -19.154], [-0.299, 1.832, -16.892], [-11.085, 1.865, -16.69], [-8.536, 4.702, -16.529], [-13.713, 2.233, -16.639], [-2.891, 2.176, -16.546], [-2.931, 4.875, -16.566], [-13.735, 4.926, -16.627], [-5.598, 1.814, -16.416], [-8.366, 1.863, -16.364], [-0.125, 5.784, -14.724], [-11.617, 5.662, -14.724], [-4.71, 5.602, -14.522], [-13.83, 1.434, -14.084], [-2.493, 1.368, -14.021], [-9.228, 1.34, -13.851], [-7.316, 0.456, -13.246], [-0.036, 4.448, -12.18], [-11.94, 4.49, -12.154], [-2.064, 2.92, -12.052], [-9.926, 3.002, -12.028], [-13.985, 2.96, -12.061], [-4.178, 4.332, -12.077], [-6.116, 2.654, -11.866], [-7.852, 4.55, -11.796], [-2.023, 1.278, -10.092], [-14.001, 1.321, -10.098], [-0.006, 5.692, -10.122], [-9.968, 1.378, -10.027], [-11.976, 5.746, -10.097], [-4.014, 5.635, -10.038], [-5.971, 1.265, -9.809], [-7.992, 5.776, -9.789], [-1.964, 2.805, -8.053], [-14.012, 2.841, -8.05], [-10.066, 2.868, -7.991], [-5.956, 2.927, -7.932], [-16.004, 4.418, -8.054], [-12.026, 4.45, -8.048], [-3.939, 4.404, -7.993], [-8.03, 4.37, -7.922], [-12.006, 0.0, -6.003], [-14.007, 1.308, -6.003], [-8.004, 0.0, -6.003], [-10.005, 1.308, -6.003], [-4.002, 0.0, -6.003], [-6.003, 1.308, -6.003], [0.0, 0.0, -6.003], [-2.001, 1.308, -6.003], [-12.006, 4.406, -4.002], [-14.007, 2.857, -4.002], [-8.004, 4.406, -4.002], [-10.005, 2.857, -4.002], [-4.002, 4.406, -4.002], [-6.003, 2.857, -4.002], [0.0, 4.406, -4.002], [-2.001, 2.857, -4.002], [-12.006, 0.0, -2.001], [-14.007, 1.308, -2.001], [-8.004, 0.0, -2.001], [-10.005, 1.308, -2.001], [-4.002, 0.0, -2.001], [-6.003, 1.308, -2.001], [0.0, 0.0, -2.001], [-2.001, 1.308, -2.001], [-12.006, 4.406, 0.0], [-14.007, 2.857, 0.0], [-8.004, 4.406, 0.0], [-10.005, 2.857, 0.0], [-4.002, 4.406, 0.0], [-6.003, 2.857, 0.0], [0.0, 4.406, 0.0], [-2.001, 2.857, 0.0], [-12.006, 0.0, 2.001], [-14.007, 1.308, 2.001], [-8.004, 0.0, 2.001], [-10.005, 1.308, 2.001], [-4.002, 0.0, 2.001], [-6.003, 1.308, 2.001], [0.0, 0.0, 2.001], [-2.001, 1.308, 2.001], [-12.006, 4.406, 4.002], [-14.007, 2.857, 4.002], [-8.004, 4.406, 4.002], [-10.005, 2.857, 4.002], [-4.002, 4.406, 4.002], [-6.003, 2.857, 4.002], [0.0, 4.406, 4.002], [-2.001, 2.857, 4.002], [-12.006, 0.0, 6.003], [-14.007, 1.308, 6.003], [-8.004, 0.0, 6.003], [-10.005, 1.308, 6.003], [-4.002, 0.0, 6.003], [-6.003, 1.308, 6.003], [0.0, 0.0, 6.003], [-2.001, 1.308, 6.003], [-4.029, 4.303, 7.883], [-15.985, 4.402, 7.939], [-8.024, 4.395, 7.995], [-12.0, 4.418, 8.009], [-1.959, 2.851, 7.967], [-6.062, 2.793, 8.078], [-13.981, 2.83, 8.086], [-10.028, 2.8, 8.128], [-4.027, 5.73, 9.702], [-15.972, 5.76, 9.874], [-8.021, 5.728, 9.97], [-12.042, 5.734, 10.015], [-2.058, 1.25, 9.963], [-5.949, 1.273, 10.154], [-14.047, 1.373, 10.18], [-10.008, 1.332, 10.246], [-2.668, 3.358, 11.247], [-0.39, 4.359, 11.679], [-7.717, 4.304, 11.822], [-12.213, 4.271, 11.869], [-5.557, 2.879, 12.408], [-9.963, 2.9, 12.652], [-14.412, 2.761, 12.626], [-1.602, 4.948, 14.033], [-1.524, 2.04, 14.224], [-4.496, 4.811, 14.234], [-12.354, 5.169, 14.426], [-7.208, 5.191, 14.366], [-7.261, 2.172, 14.435], [-12.276, 2.155, 14.501], [-14.948, 4.805, 14.614], [-9.775, 4.83, 14.732], [-1.689, 2.064, 16.9], [-4.388, 4.902, 16.991], [-1.711, 4.92, 16.983], [-7.062, 2.115, 17.214], [-12.37, 2.112, 17.289], [-7.051, 4.974, 17.168], [-15.041, 4.914, 17.267], [-12.376, 4.968, 17.287], [-4.374, 2.056, 17.074], [-9.713, 4.932, 17.41], [-9.719, 2.078, 17.341], [-15.038, 2.058, 17.231], [-9.707, 2.075, 20.094], [-7.042, 4.946, 19.975], [-15.049, 2.078, 19.981], [-12.38, 4.926, 20.08], [-4.377, 2.091, 19.855], [-1.709, 4.938, 19.856], [-7.042, 2.094, 19.992], [-4.372, 4.946, 19.789], [-12.38, 2.072, 20.096], [-9.714, 4.931, 20.154], [-1.71, 2.085, 19.838], [-15.05, 4.933, 20.004]]}, "structure_relaxed_in_r2scan": {"lattice_angstrom": [[0.0, 5.714, 0.0], [-16.008, 0.0, 0.0], [-4.015, -2.707, 42.065]], "species": ["S", "S", "S", "Y", "S", "S", "Y", "S", "Y", "Y", "Y", "Y", "S", "S", "S", "Y", "Y", "S", "S", "S", "Y", "Y", "Y", "Y", "P", "P", "P", "P", "P", "P", "In", "In", "In", "P", "In", "P", "P", "P", "Ga", "P", "Ga", "Ga", "P", "Ga", "In", "In", "In", "In", "P", "P", "P", "P", "Ga", "P", "Ga", "P", "Ga", "P", "Ga", "P", "P", "In", "P", "In", "P", "In", "P", "In", "Ga", "P", "Ga", "P", "Ga", "P", "Ga", "P", "P", "In", "P", "In", "P", "In", "P", "In", "Ga", "P", "Ga", "P", "Ga", "P", "Ga", "P", "P", "In", "P", "In", "P", "In", "P", "In", "Ga", "P", "Ga", "P", "Ga", "P", "Ga", "P", "P", "P", "P", "P", "In", "In", "In", "In", "Ga", "Ga", "Ga", "Ga", "P", "P", "P", "P", "In", "P", "P", "P", "Y", "Y", "Y", "Y", "S", "S", "Y", "Y", "S", "S", "S", "S", "Y", "Y", "S", "Y", "Y", "S", "Y", "S", "S", "Y", "S", "S", "Y", "Y", "Y", "Y", "Y", "Y", "S", "S", "S", "S", "S", "S"], "cartesian_positions_angstrom": [[-11.054, 4.784, -19.382], [-0.348, 4.808, -19.468], [-5.689, 4.774, -19.272], [-0.347, 1.945, -19.531], [-13.7, 1.983, -19.42], [-3.012, 1.964, -19.319], [-11.038, 1.918, -19.385], [-8.355, 1.893, -19.21], [-13.709, 4.849, -19.425], [-3.006, 4.828, -19.343], [-5.678, 1.907, -19.223], [-8.383, 4.751, -19.166], [-0.306, 1.901, -16.846], [-11.088, 1.909, -16.663], [-8.52, 4.708, -16.537], [-13.715, 2.22, -16.608], [-2.898, 2.174, -16.525], [-2.916, 4.873, -16.565], [-13.732, 4.92, -16.622], [-5.608, 1.848, -16.414], [-8.387, 1.909, -16.375], [-0.137, 5.762, -14.734], [-11.601, 5.62, -14.735], [-4.726, 5.58, -14.533], [-13.829, 1.371, -14.069], [-2.507, 1.32, -14.003], [-9.225, 1.321, -13.862], [-7.324, 0.442, -13.244], [-0.04, 4.447, -12.186], [-11.944, 4.501, -12.159], [-2.07, 2.91, -12.072], [-9.936, 2.992, -12.045], [-13.985, 2.947, -12.092], [-4.187, 4.329, -12.081], [-6.116, 2.646, -11.879], [-7.853, 4.539, -11.805], [-2.03, 1.274, -10.099], [-14.005, 1.323, -10.106], [-0.006, 5.686, -10.125], [-9.968, 1.38, -10.034], [-11.976, 5.747, -10.098], [-4.025, 5.632, -10.037], [-5.98, 1.263, -9.818], [-7.997, 5.764, -9.793], [-1.97, 2.801, -8.057], [-14.013, 2.84, -8.055], [-10.067, 2.866, -7.993], [-5.961, 2.918, -7.935], [-16.008, 4.413, -8.057], [-12.027, 4.448, -8.051], [-3.945, 4.397, -7.995], [-8.03, 4.364, -7.92], [-12.006, 0.0, -6.003], [-14.007, 1.308, -6.003], [-8.004, 0.0, -6.003], [-10.005, 1.308, -6.003], [-4.002, 0.0, -6.003], [-6.003, 1.308, -6.003], [0.0, 0.0, -6.003], [-2.001, 1.308, -6.003], [-12.006, 4.406, -4.002], [-14.007, 2.857, -4.002], [-8.004, 4.406, -4.002], [-10.005, 2.857, -4.002], [-4.002, 4.406, -4.002], [-6.003, 2.857, -4.002], [0.0, 4.406, -4.002], [-2.001, 2.857, -4.002], [-12.006, 0.0, -2.001], [-14.007, 1.308, -2.001], [-8.004, 0.0, -2.001], [-10.005, 1.308, -2.001], [-4.002, 0.0, -2.001], [-6.003, 1.308, -2.001], [0.0, 0.0, -2.001], [-2.001, 1.308, -2.001], [-12.006, 4.406, 0.0], [-14.007, 2.857, 0.0], [-8.004, 4.406, 0.0], [-10.005, 2.857, 0.0], [-4.002, 4.406, 0.0], [-6.003, 2.857, 0.0], [0.0, 4.406, 0.0], [-2.001, 2.857, 0.0], [-12.006, 0.0, 2.001], [-14.007, 1.308, 2.001], [-8.004, 0.0, 2.001], [-10.005, 1.308, 2.001], [-4.002, 0.0, 2.001], [-6.003, 1.308, 2.001], [0.0, 0.0, 2.001], [-2.001, 1.308, 2.001], [-12.006, 4.406, 4.002], [-14.007, 2.857, 4.002], [-8.004, 4.406, 4.002], [-10.005, 2.857, 4.002], [-4.002, 4.406, 4.002], [-6.003, 2.857, 4.002], [0.0, 4.406, 4.002], [-2.001, 2.857, 4.002], [-12.006, 0.0, 6.003], [-14.007, 1.308, 6.003], [-8.004, 0.0, 6.003], [-10.005, 1.308, 6.003], [-4.002, 0.0, 6.003], [-6.003, 1.308, 6.003], [0.0, 0.0, 6.003], [-2.001, 1.308, 6.003], [-4.025, 4.295, 7.895], [-15.972, 4.399, 7.947], [-8.034, 4.401, 7.998], [-11.998, 4.42, 8.014], [-1.941, 2.849, 7.965], [-6.076, 2.807, 8.068], [-13.969, 2.823, 8.087], [-10.032, 2.797, 8.13], [-4.036, 5.834, 9.603], [-15.964, 5.752, 9.889], [-8.024, 5.721, 9.986], [-12.032, 5.725, 10.037], [-2.05, 1.25, 9.983], [-5.959, 1.29, 10.151], [-14.037, 1.368, 10.184], [-10.003, 1.337, 10.255], [-2.671, 3.366, 11.242], [-0.404, 4.362, 11.692], [-7.702, 4.274, 11.809], [-12.192, 4.237, 11.859], [-5.564, 2.844, 12.425], [-9.942, 2.876, 12.673], [-14.407, 2.752, 12.607], [-1.586, 5.003, 14.079], [-1.572, 2.066, 14.261], [-4.486, 4.831, 14.254], [-12.346, 5.149, 14.412], [-7.199, 5.178, 14.368], [-7.283, 2.158, 14.434], [-12.288, 2.151, 14.484], [-14.945, 4.883, 14.581], [-9.767, 4.887, 14.694], [-1.698, 2.083, 16.957], [-4.394, 4.907, 17.029], [-1.712, 4.936, 16.989], [-7.074, 2.107, 17.219], [-12.374, 2.108, 17.266], [-7.059, 4.961, 17.146], [-15.035, 4.926, 17.249], [-12.374, 4.959, 17.251], [-4.388, 2.064, 17.091], [-9.72, 4.94, 17.372], [-9.728, 2.087, 17.309], [-15.036, 2.076, 17.209], [-9.705, 2.079, 20.041], [-7.042, 4.929, 19.944], [-15.051, 2.084, 19.949], [-12.391, 4.924, 20.036], [-4.376, 2.094, 19.855], [-1.695, 4.93, 19.861], [-7.04, 2.082, 19.966], [-4.37, 4.951, 19.789], [-12.378, 2.073, 20.058], [-9.712, 4.938, 20.105], [-1.708, 2.079, 19.825], [-15.048, 4.941, 19.964]]}}, {"contact_face": "(110)", "contact_strains_percent": [3.4, 2.4], "area_angstrom2": 68.6, "formula": "Ga18In19P39S18Y19", "electron_barrier_eV": 0.82, "hole_barrier_eV": 0.91, "interface_energy_J_per_m2": 0.44, "k_mesh": [4, 4, 1], "largest_force_eV_per_angstrom": 0.069, "relaxation_settled": true, "thickest_mixed_layer_angstrom": 0.8, "contact_atoms": 37, "contact_atoms_over_3.6_angstrom_from_the_semiconductors": 23, "structure_from_the_learned_potential": {"lattice_angstrom": [[4.002, 5.714, 0.0], [-8.004, 5.714, 0.0], [1.644, 0.295, 38.396]], "species": ["S", "S", "Y", "S", "Y", "Y", "S", "P", "Y", "Y", "In", "P", "P", "In", "P", "P", "P", "Ga", "Ga", "Ga", "In", "In", "In", "P", "P", "P", "Ga", "P", "Ga", "P", "Ga", "P", "P", "In", "P", "In", "P", "In", "Ga", "P", "Ga", "P", "Ga", "P", "P", "In", "P", "In", "P", "In", "Ga", "P", "Ga", "P", "Ga", "P", "P", "In", "P", "In", "P", "In", "Ga", "P", "Ga", "P", "Ga", "P", "P", "P", "P", "In", "In", "In", "Ga", "Ga", "P", "Ga", "P", "P", "In", "In", "P", "P", "Y", "Y", "P", "S", "S", "Y", "Y", "S", "Y", "S", "S", "Y", "Y", "Y", "S", "S", "S", "Y", "Y", "Y", "S", "S", "S", "Y", "Y", "Y", "S", "S", "S"], "cartesian_positions_angstrom": [[-1.08, 4.373, -15.285], [0.077, 0.499, -15.174], [-3.793, 3.417, -15.201], [-2.431, 8.039, -15.15], [-5.168, 6.998, -15.075], [1.601, 4.809, -14.411], [0.886, 7.217, -13.51], [-4.196, 5.261, -13.347], [-1.635, 6.106, -13.075], [-0.642, 1.681, -12.498], [-5.626, 8.419, -12.22], [0.09, 4.251, -11.96], [-4.004, 10.371, -11.96], [-1.539, 9.676, -11.508], [-2.03, 6.984, -10.329], [1.984, 7.105, -10.091], [-6.054, 7.068, -10.041], [0.087, 5.669, -10.03], [-4.114, 5.644, -9.906], [-4.133, 11.414, -9.83], [-1.978, 8.475, -8.105], [-1.989, 2.844, -8.037], [-6.036, 8.596, -8.007], [-0.024, 4.435, -8.002], [-3.972, 10.06, -7.945], [-4.004, 4.38, -7.934], [-4.002, 5.714, -6.003], [-2.001, 7.021, -6.003], [4.002, 5.714, -6.003], [-6.003, 7.021, -6.003], [0.0, 5.714, -6.003], [2.001, 7.021, -6.003], [-4.002, 4.406, -4.002], [-2.001, 8.57, -4.002], [-4.002, 10.119, -4.002], [2.001, 2.857, -4.002], [0.0, 4.406, -4.002], [-2.001, 2.857, -4.002], [-4.002, 5.714, -2.001], [-2.001, 7.021, -2.001], [4.002, 5.714, -2.001], [-6.003, 7.021, -2.001], [0.0, 5.714, -2.001], [2.001, 7.021, -2.001], [-4.002, 4.406, 0.0], [-2.001, 8.57, 0.0], [-4.002, 10.119, 0.0], [2.001, 2.857, 0.0], [0.0, 4.406, 0.0], [-2.001, 2.857, 0.0], [-4.002, 5.714, 2.001], [-2.001, 7.021, 2.001], [4.002, 5.714, 2.001], [-6.003, 7.021, 2.001], [0.0, 5.714, 2.001], [2.001, 7.021, 2.001], [-4.002, 4.406, 4.002], [-2.001, 8.57, 4.002], [-4.002, 10.119, 4.002], [2.001, 2.857, 4.002], [0.0, 4.406, 4.002], [-2.001, 2.857, 4.002], [-4.002, 5.714, 6.003], [-2.001, 7.021, 6.003], [4.002, 5.714, 6.003], [-6.003, 7.021, 6.003], [0.0, 5.714, 6.003], [2.001, 7.021, 6.003], [-3.975, 10.089, 7.919], [0.008, 4.394, 7.949], [-4.036, 4.405, 8.021], [-2.016, 2.867, 7.974], [-1.992, 8.485, 8.078], [-5.984, 8.524, 8.116], [0.064, 5.724, 9.869], [-3.824, 11.383, 9.874], [2.108, 6.968, 9.967], [-4.11, 5.647, 10.078], [-2.103, 7.007, 10.256], [-5.989, 7.14, 10.3], [-2.958, 9.35, 11.412], [-2.003, 3.275, 11.532], [0.115, 4.567, 11.896], [-4.367, 4.156, 11.956], [-0.542, 7.148, 12.886], [1.326, 2.374, 12.985], [-4.309, 9.23, 13.61], [-1.577, 1.759, 13.758], [-2.523, 5.798, 13.937], [3.135, 5.453, 15.401], [-2.15, 3.749, 15.516], [-6.249, 6.553, 15.498], [-3.54, 7.521, 15.549], [-0.769, 8.453, 15.574], [0.523, 4.548, 15.662], [-5.525, 4.643, 17.468], [1.186, 2.673, 17.537], [-0.188, 6.515, 17.489], [-4.185, 9.417, 17.484], [-1.499, 1.724, 17.452], [-2.865, 5.593, 17.512], [3.186, 5.532, 19.441], [-2.188, 3.667, 19.367], [-3.543, 7.527, 19.434], [0.503, 4.607, 19.391], [-0.863, 8.453, 19.372], [-6.179, 6.48, 19.431], [-0.176, 6.545, 21.226], [-5.529, 4.578, 21.356], [1.161, 2.683, 21.293], [-2.865, 5.569, 21.266], [-4.199, 9.388, 21.522], [-1.502, 1.755, 21.262]]}, "structure_relaxed_in_r2scan": {"lattice_angstrom": [[4.002, 5.714, 0.0], [-8.004, 5.714, 0.0], [1.665, 0.295, 38.402]], "species": ["S", "S", "Y", "S", "Y", "Y", "S", "P", "Y", "Y", "In", "P", "P", "In", "P", "P", "P", "Ga", "Ga", "Ga", "In", "In", "In", "P", "P", "P", "Ga", "P", "Ga", "P", "Ga", "P", "P", "In", "P", "In", "P", "In", "Ga", "P", "Ga", "P", "Ga", "P", "P", "In", "P", "In", "P", "In", "Ga", "P", "Ga", "P", "Ga", "P", "P", "In", "P", "In", "P", "In", "Ga", "P", "Ga", "P", "Ga", "P", "P", "P", "P", "In", "In", "In", "Ga", "Ga", "P", "Ga", "P", "P", "In", "In", "P", "P", "Y", "Y", "P", "S", "S", "Y", "Y", "S", "Y", "S", "S", "Y", "Y", "Y", "S", "S", "S", "Y", "Y", "Y", "S", "S", "S", "Y", "Y", "Y", "S", "S", "S"], "cartesian_positions_angstrom": [[-1.109, 4.361, -15.265], [0.07, 0.525, -15.164], [-3.818, 3.411, -15.181], [-2.447, 8.044, -15.16], [-5.172, 6.994, -15.12], [1.598, 4.815, -14.406], [0.864, 7.216, -13.492], [-4.216, 5.291, -13.35], [-1.635, 6.078, -13.065], [-0.646, 1.681, -12.519], [-5.597, 8.393, -12.198], [0.103, 4.241, -11.952], [-3.992, 10.362, -11.97], [-1.516, 9.682, -11.501], [-2.032, 6.977, -10.327], [1.991, 7.097, -10.1], [-6.053, 7.066, -10.023], [0.082, 5.668, -10.043], [-4.112, 5.644, -9.888], [-4.124, 11.404, -9.844], [-1.98, 8.464, -8.112], [-1.985, 2.839, -8.046], [-6.034, 8.599, -8.009], [-0.024, 4.439, -8.0], [-3.967, 10.058, -7.942], [-4.008, 4.362, -7.911], [-4.002, 5.714, -6.003], [-2.001, 7.021, -6.003], [4.002, 5.714, -6.003], [-6.003, 7.021, -6.003], [0.0, 5.714, -6.003], [2.001, 7.021, -6.003], [-4.002, 4.406, -4.002], [-2.001, 8.57, -4.002], [-4.002, 10.119, -4.002], [2.001, 2.857, -4.002], [0.0, 4.406, -4.002], [-2.001, 2.857, -4.002], [-4.002, 5.714, -2.001], [-2.001, 7.021, -2.001], [4.002, 5.714, -2.001], [-6.003, 7.021, -2.001], [0.0, 5.714, -2.001], [2.001, 7.021, -2.001], [-4.002, 4.406, 0.0], [-2.001, 8.57, 0.0], [-4.002, 10.119, 0.0], [2.001, 2.857, 0.0], [0.0, 4.406, 0.0], [-2.001, 2.857, 0.0], [-4.002, 5.714, 2.001], [-2.001, 7.021, 2.001], [4.002, 5.714, 2.001], [-6.003, 7.021, 2.001], [0.0, 5.714, 2.001], [2.001, 7.021, 2.001], [-4.002, 4.406, 4.002], [-2.001, 8.57, 4.002], [-4.002, 10.119, 4.002], [2.001, 2.857, 4.002], [0.0, 4.406, 4.002], [-2.001, 2.857, 4.002], [-4.002, 5.714, 6.003], [-2.001, 7.021, 6.003], [4.002, 5.714, 6.003], [-6.003, 7.021, 6.003], [0.0, 5.714, 6.003], [2.001, 7.021, 6.003], [-3.98, 10.093, 7.913], [0.003, 4.393, 7.951], [-4.037, 4.407, 8.021], [-2.021, 2.86, 7.987], [-1.997, 8.489, 8.084], [-5.986, 8.529, 8.117], [0.058, 5.732, 9.873], [-3.829, 11.367, 9.896], [2.102, 6.972, 9.983], [-4.111, 5.64, 10.094], [-2.104, 7.008, 10.243], [-5.992, 7.143, 10.289], [-2.945, 9.344, 11.42], [-2.011, 3.283, 11.527], [0.115, 4.562, 11.881], [-4.379, 4.146, 11.951], [-0.525, 7.135, 12.898], [1.348, 2.379, 12.964], [-4.3, 9.236, 13.614], [-1.585, 1.755, 13.737], [-2.518, 5.786, 13.918], [3.142, 5.468, 15.42], [-2.137, 3.746, 15.512], [-6.232, 6.555, 15.512], [-3.508, 7.515, 15.541], [-0.764, 8.439, 15.593], [0.532, 4.553, 15.629], [-5.51, 4.652, 17.472], [1.171, 2.688, 17.535], [-0.144, 6.497, 17.509], [-4.17, 9.404, 17.474], [-1.49, 1.732, 17.444], [-2.848, 5.594, 17.493], [3.165, 5.543, 19.431], [-2.157, 3.667, 19.372], [-3.545, 7.504, 19.436], [0.504, 4.6, 19.397], [-0.858, 8.453, 19.38], [-6.176, 6.486, 19.43], [-0.14, 6.538, 21.233], [-5.546, 4.599, 21.367], [1.159, 2.698, 21.288], [-2.849, 5.547, 21.272], [-4.189, 9.393, 21.504], [-1.496, 1.76, 21.296]]}}], "notes_on_the_results": {"notes": ["in cells 1 and 3 the two interfaces together are rich in the semiconductor's anions, as the search could choose among a face's endings and add atoms; a real contact with fewer to draw on could have another barrier", "the search could add or remove atoms at the chemical potentials given, as if from a reservoir, and the interface energy includes what that gained; had the two crystals been their only source, with pure elements left over or the alloy's proportions shifted, the same cells would give 0.67 J/m², or less if those elements reacted in turn"]}, "run_times": ["structure search with the learned potential PET-MAD, 5 runs (79 to 170 atoms): 551 to 1,042 s each on 16 vCPUs (AMD EPYC).", "r²SCAN relaxation in our DFT code, 4 runs (79 to 170 atoms): 47 to 421 s each on 16 vCPUs (AMD EPYC, Intel Xeon).", "r²SCAN single point in our DFT code (79 atoms): 134 s on 16 vCPUs (AMD EPYC).", "r²SCAN single point in our DFT code, 3 runs (113 to 170 atoms): 100 to 219 s each on 16 vCPUs (AMD EPYC)."]}